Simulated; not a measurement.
{"material": "amorphous As₃₂Sn₁₃Se₅₅", "family": "selector and phase-change alloys", "design": {"base": "Se", "second": "Sn", "second_percent": 13, "third": "As", "third_percent": 32, "fourth": null, "fourth_percent": 0}, "nominal_atomic_percent": {"As": 32.0, "Se": 55.0, "Sn": 13.0}, "method": "One cell of this glass, which learned potentials quenched from the melt and DFT then relaxed. One cell's values scatter about the glass's. The melts were cooled under a load, which was chosen to bring six trial glasses near their measured densities. So fast a quench leaves more disorder than a real glass has, and the composition may really crystallise or unmix. VASP then calculated the cells in r²SCAN+rVV10 at one k-point, without spin. A cell counts as relaxed if no force is over 0.15 eV/Å. A learned potential proposes how the ions follow a strain or a field, and directions in which it slides are pinned. That can leave one cell's modulus a fifth too high. The moduli are Voigt's averages, an upper bound. Neighbours are counted within 0.4 Å of the sum of their covalent radii but not across four-membered rings, and their means are over the atoms. The mean bond length averages each kind of bond's median. The formation energy is from the elements' crystals and molecules, whose runs had their own cutoff and k-meshes, with no correction. The electrons' responses are plain r²SCAN's. The spectrum is of independent electrons on a finer mesh, with the empty bands raised by HSE06's shift. Tauc's line is fitted where α is 100,000 to 400,000 per cm. The index is at 1550 nm, from that spectrum alone. The index leaves out the defects' absorption, below the Tauc gap or under 0.25 eV in r²SCAN. A nearly gapless cell's index can be a fifth from the others'.", "check_against_measurements": {"summary": "Against measurements on chalcogenide films and glasses, this method's mean error, and its root-mean-square error in a change, were: density 3% low and 4% (32 cases, and 1 with no value); Young's modulus 14% low and 20% (32 cases); index 7% high and 11% (18 cases); dielectric constant κ 4% high and 24% (8 cases, and 2 with no value); Tauc gap 22% low and 29% (27 cases). Over amorphous materials of all sorts, they were 1% high and 2% for 50 bond lengths, and 1% high and 13% for 53 coordination numbers. Between like materials the Tauc gap did no better than predicting no change. There were too few cases to judge dielectric constant κ. No formation energy or thermal conductivity was compared.", "properties": {"density": {"bar": "met", "least_change_taken_as_resolved": "10%"}, "Young's modulus": {"bar": "missed, with an error in a change of 20%, against a bar of 13% and 44% for predicting no change", "least_change_taken_as_resolved": "22%"}, "refractive index": {"bar": "missed, with an error in a change of 11%, against a bar of 3.5% and 22% for predicting no change", "least_change_taken_as_resolved": "13%"}, "mean bond length": {"bar": "missed, with an error in a change of 2.7% among films, against a bar of 2% and 22% for predicting no change", "least_change_taken_as_resolved": "4%"}, "mean coordination number": {"bar": "missed, with an error in a change of 13% (15% among films), against a bar of 10% and 69% for predicting no change", "least_change_taken_as_resolved": "17%"}}, "failed": {"Tauc gap, between like materials": "an error in a change of 29%, against a bar of 9% and 24% for predicting no change"}}, "atoms_in_the_cell": {"As": 32, "Se": 55, "Sn": 13}, "density_g_per_cm3": 4.838, "youngs_modulus_gpa": 17.927, "mean_coordination": 2.66, "mean_bond_length_angstrom": 2.545, "formation_energy_ev_per_atom": -0.123, "static_dielectric_constant": 18.695, "refractive_index": 3.251, "tauc_gap_ev": 1.231, "bulk_modulus_gpa": 16.255, "shear_modulus_gpa": 6.81, "electronic_dielectric_constant": 9.732, "hse06_gap_between_levels_at_gamma_ev": 1.134, "failures": [], "structure_from_the_learned_potential": {"cubic_cell_side_angstrom": 14.143, "positions_angstrom": {"As": [[2.401, 12.644, 7.034], [6.221, 1.288, 12.657], [6.393, 11.241, 9.546], [11.163, 13.088, 4.955], [5.799, 5.802, 4.823], [0.364, 5.623, 11.953], [1.796, 3.544, 10.033], [2.632, 7.705, 3.683], [7.219, 10.818, 3.09], [11.061, 11.393, 7.964], [8.676, 6.136, 9.803], [3.303, 11.638, 9.163], [12.05, 9.132, 4.306], [2.613, 2.915, 0.883], [13.405, 11.674, 2.109], [7.865, 3.769, 7.494], [4.751, 8.167, 2.488], [13.321, 7.103, 3.57], [1.87, 9.266, 11.559], [12.93, 2.801, 4.093], [2.458, 10.773, 0.933], [9.191, 7.75, 2.238], [5.294, 2.814, 3.295], [8.488, 10.428, 10.672], [0.47, 0.35, 0.281], [5.183, 5.695, 2.361], [13.784, 2.19, 7.205], [3.708, 9.543, 7.883], [11.323, 6.418, 13.591], [10.889, 3.102, 12.044], [2.236, 1.368, 8.912], [12.75, 1.221, 9.891]], "Se": [[1.171, 10.685, 9.749], [8.339, 7.92, 4.43], [3.618, 8.459, 0.398], [9.373, 0.299, 5.849], [6.18, 9.759, 7.666], [12.564, 13.05, 6.891], [11.764, 3.019, 6.243], [0.545, 7.461, 10.311], [3.377, 1.495, 2.755], [9.67, 7.988, 8.668], [9.712, 10.617, 6.152], [11.047, 9.587, 2.191], [5.123, 3.366, 13.205], [0.633, 14.073, 10.049], [2.83, 10.551, 5.887], [8.013, 1.712, 0.204], [4.114, 8.711, 10.902], [11.359, 5.988, 11.208], [0.045, 4.209, 8.473], [11.458, 9.887, 12.119], [8.423, 12.722, 2.117], [8.543, 4.084, 5.141], [7.976, 12.381, 12.282], [13.922, 10.676, 4.23], [0.968, 2.34, 5.125], [4.778, 3.643, 5.492], [0.14, 10.089, 0.511], [4.966, 11.55, 2.823], [2.15, 5.426, 3.089], [7.618, 8.582, 11.794], [4.357, 13.784, 6.281], [10.899, 4.029, 0.105], [7.46, 9.307, 1.168], [7.534, 5.44, 1.744], [11.194, 13.585, 10.355], [13.659, 6.665, 13.972], [1.237, 13.17, 2.206], [6.492, 0.84, 3.947], [13.761, 6.553, 5.833], [4.053, 7.295, 5.631], [12.204, 0.609, 3.415], [6.927, 5.932, 8.007], [0.212, 2.537, 1.294], [2.554, 1.09, 13.45], [2.938, 11.739, 12.997], [11.347, 5.774, 3.108], [7.611, 13.088, 8.579], [2.518, 5.622, 12.953], [3.686, 4.603, 9.066], [11.272, 13.422, 14.098], [13.128, 2.27, 12.03], [4.108, 0.663, 10.194], [9.882, 4.257, 8.721], [7.643, 1.832, 10.818], [12.714, 9.645, 7.913]], "Sn": [[4.659, 5.721, 11.295], [10.24, 6.26, 5.585], [11.898, 8.4, 10.076], [7.512, 12.213, 5.999], [5.361, 10.08, 12.996], [12.918, 12.217, 12.231], [9.552, 11.212, 0.09], [9.674, 0.612, 12.347], [5.818, 13.75, 1.535], [5.766, 1.062, 8.132], [9.075, 1.766, 3.576], [1.895, 5.038, 5.789], [7.734, 4.343, 13.405]]}}, "structure_relaxed_by_dft": {"cubic_cell_side_angstrom": 14.167, "positions_angstrom": {"As": [[2.334, 12.764, 7.259], [6.195, 1.367, 12.624], [6.21, 11.67, 9.469], [11.234, 12.985, 4.894], [5.872, 5.852, 4.805], [0.434, 5.534, 12.015], [1.815, 3.428, 10.246], [2.637, 7.673, 3.831], [6.905, 10.833, 3.139], [11.037, 11.368, 7.997], [8.56, 5.783, 9.742], [3.164, 11.634, 9.423], [12.211, 9.386, 4.131], [2.612, 2.981, 0.933], [13.604, 11.788, 1.779], [8.195, 3.418, 7.259], [4.735, 8.228, 2.583], [13.42, 7.26, 3.574], [1.848, 8.924, 11.521], [13.0, 2.637, 4.232], [2.651, 10.977, 0.974], [9.632, 7.611, 2.137], [5.364, 2.844, 3.287], [8.276, 10.949, 10.658], [0.425, 0.528, 0.08], [5.212, 5.769, 2.362], [14.009, 1.997, 7.373], [3.656, 9.649, 7.994], [11.319, 6.529, 13.325], [10.823, 3.087, 11.935], [2.208, 1.19, 9.194], [12.822, 1.071, 9.93]], "Se": [[1.057, 10.515, 9.89], [8.661, 8.098, 4.215], [3.478, 8.438, 0.521], [9.514, 0.29, 5.774], [6.08, 10.042, 7.713], [12.666, 12.803, 6.817], [11.949, 2.754, 6.422], [0.74, 7.214, 10.268], [3.463, 1.468, 2.73], [9.094, 7.916, 8.727], [9.575, 10.654, 6.261], [11.356, 9.493, 1.883], [5.075, 3.381, 13.326], [0.627, 13.915, 10.43], [2.609, 10.664, 6.08], [7.979, 1.671, 0.232], [4.174, 8.664, 10.913], [11.504, 5.977, 10.961], [0.145, 4.066, 8.562], [11.187, 9.802, 12.167], [8.358, 12.649, 2.302], [8.867, 4.068, 5.003], [7.839, 12.647, 12.386], [0.113, 10.653, 3.787], [1.053, 2.272, 5.184], [4.888, 3.684, 5.483], [0.406, 10.46, 14.156], [4.746, 11.842, 3.084], [2.147, 5.411, 3.171], [7.535, 9.04, 11.889], [4.28, 13.923, 6.494], [10.848, 4.15, 14.081], [7.102, 9.521, 1.043], [7.587, 5.486, 1.802], [10.973, 13.702, 10.257], [13.61, 6.786, 13.883], [1.401, 13.272, 1.919], [6.591, 0.93, 4.024], [13.631, 6.469, 5.802], [4.153, 7.303, 5.714], [12.42, 0.396, 3.457], [6.864, 5.294, 8.027], [0.194, 2.571, 1.323], [2.517, 1.329, 13.339], [3.941, 11.919, 13.298], [11.356, 5.966, 3.017], [7.645, 13.377, 8.502], [2.555, 5.611, 13.086], [3.791, 4.303, 9.263], [11.21, 13.427, 14.1], [13.066, 2.276, 12.0], [4.138, 0.522, 10.406], [10.055, 4.258, 8.59], [7.636, 2.091, 10.865], [12.556, 9.457, 8.01]], "Sn": [[4.72, 5.544, 11.435], [10.339, 6.401, 5.632], [11.303, 8.431, 10.007], [7.508, 12.413, 5.947], [5.291, 9.695, 13.149], [12.663, 12.135, 12.085], [9.398, 11.227, 0.157], [9.645, 0.659, 12.399], [5.776, 13.851, 1.589], [5.673, 1.298, 8.312], [9.168, 1.688, 3.447], [1.841, 4.996, 5.866], [7.756, 4.375, 13.51]]}}, "run_times": ["melt and quench on a learned NEP in LAMMPS, and an anneal on PET-MAD-S 1.6, 6 runs (100 atoms): 1,140 to 1,519 s each on 4 vCPUs (AMD EPYC).", "r²SCAN+rVV10 relaxation in VASP, 6 runs (100 atoms): 601 to 1,956 s each on 16 vCPUs (AMD EPYC, Intel Xeon).", "r²SCAN response to a field in VASP, with no result: 88 s on 16 vCPUs (Intel Xeon).", "r²SCAN+rVV10 elastic constants in VASP, 6 runs (100 atoms): 557 to 1,254 s each on 16 vCPUs (AMD EPYC, Intel Xeon).", "HSE06 levels in VASP, 4 runs (100 atoms): 296 to 360 s each on 16 vCPUs (AMD EPYC).", "r²SCAN optical spectrum in VASP, 4 runs (100 atoms): 447 to 640 s each on 16 vCPUs (AMD EPYC, Intel Xeon).", "r²SCAN response to a field in VASP, 3 runs (100 atoms): 1,189 to 1,711 s each on 16 vCPUs (AMD EPYC, Intel Xeon).", "r²SCAN+rVV10 force constants in VASP, 3 runs (100 atoms): 517 to 718 s each on 16 vCPUs (AMD EPYC, Intel Xeon)."]}